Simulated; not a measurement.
{"material": "Pd(111) on ReO₃(110) (rhenium trioxide structure)", "family": "metal films on metallic oxides", "design": {"metal": "Pd(111)", "substrate": "ReO3(110)"}, "interface": "Pd(111) on ReO₃(110) (rhenium trioxide structure)", "metal_structure": "fcc", "model": "A clean film on a clean face, at 0 K. It is strained to a common cell with at least six of its atoms to a layer, and never to a smaller one or a multiple of that, even where the two lattices match, so it usually meets the face at many different sites. The work of adhesion is the work to part them, or twice the metal's surface energy if that is less. The contact angle follows from it by the Young–Dupré equation.", "method": "r²SCAN+rVV10 with PAW at 450 eV, in the DFT code. The learned potential PET-MAD searched for the face's reconstruction and the film's placing, and DFT relaxed the lowest that it found, with the ceramic's lower half held and the film's outer layers rigid. There is no dipole correction. The ceramic's surface energy is that of the lowest reconstruction that PET-MAD found in short searches of the face's smallest cell and of larger ones, by r²SCAN+rVV10, with its own PAW datasets and a smooth cutoff centred on 540 eV. It was relaxed on the slab's top, and the underside's share was taken off, so that the value is for a slab with it on both faces. A longer search might lower it. Each material's crystal, the ceramic's surface energy, the metal's and an insulator's band edges were calculated once beforehand, and aren't among this design's timed runs. The crystals and edges are from the DFT code, and a surface energy whose method isn't given above is from the DFT code.", "check_against_measurements": {"summary": "No measurement of wetting was found for these crystals, so the values are unchecked. On insulating oxides and halides, the same method's changes were 0.73 J/m² off, against 0.84 for predicting none.", "properties": {}}, "known_limit": "There is no Hubbard U, and no spin unless the metal is a magnet, so the oxide's metal ions at the cut face may be poorly described.", "warnings": ["This face is polar, so half of its outermost plane was moved to the slab's other side. A real one may be compensated otherwise."], "caution": "Some of these results are doubtful; see the notes after them.", "work_of_adhesion_J_per_m2": null, "work_to_part_J_per_m2": null, "work_to_part_before_sides_relax_J_per_m2": null, "work_to_part_by_PET_MAD_J_per_m2": null, "given_back_as_sides_relax_J_per_m2": null, "contact_angle_degrees": null, "metal_surface_energy_J_per_m2": 1.89, "ceramic_surface_energy_mean_of_both_faces_J_per_m2": 0.85, "first_layer_above_highest_ceramic_atom_angstrom": 1.68, "first_layer_to_nearest_ceramic_atom": {"Pd–O": {"least_angstrom": 2.1, "mean_angstrom": 2.44, "film_atoms": 12, "film_atoms_near_the_least": 8, "near_means_within_angstrom": 0.35}, "Pd–Re": {"least_angstrom": 3.54, "mean_angstrom": 3.9, "film_atoms": 12, "film_atoms_near_the_least": 6, "near_means_within_angstrom": 0.35}}, "in_the_top_angstrom_of_a_cell_of_the_bare_face": "1 O, for the reconstruction under the film", "area_angstrom2": 79.1, "film_principal_strains": [0.0463, -0.0389], "angle_as_laid_between_film_shortest_in_plane_bond_and_face_shortest_repeat_degrees": 27.9, "k_mesh": [5, 2, 1], "crystals": ["ReO₃ is indexed in Pm-3m, with a = 3.740 Å, as DFT relaxed it. It started from the Crystallography Open Database's entry 1010031, which PET-MAD relaxed first."], "structure_relaxed_by_PET_MAD": {"cell_angstrom": [[-5.29, 0.0, 0.0], [0.0, -14.961, 0.0], [0.0, 0.0, 30.786]], "elements": ["O", "O", "O", "O", "Re", "Re", "Re", "Re", "O", "O", "O", "O", "O", "O", "O", "O", "O", "O", "O", "O", "Re", "Re", "Re", "Re", "O", "O", "O", "O", "O", "O", "O", "O", "O", "O", "O", "O", "Re", "Re", "Re", "Re", "O", "O", "O", "O", "O", "O", "O", "O", "O", "O", "O", "O", "Re", "Re", "Re", "Re", "O", "O", "O", "O", "O", "O", "O", "O", "Pd", "Pd", "Pd", "Pd", "Pd", "Pd", "Pd", "Pd", "Pd", "Pd", "Pd", "Pd", "Pd", "Pd", "Pd", "Pd", "Pd", "Pd", "Pd", "Pd", "Pd", "Pd", "Pd", "Pd", "Pd", "Pd", "Pd", "Pd", "Pd", "Pd", "Pd", "Pd", "Pd", "Pd", "Pd", "Pd", "Pd", "Pd", "Pd", "Pd", "Pd", "Pd", "Pd", "Pd", "Pd", "Pd", "Pd", "Pd"], "positions_angstrom": [[-0.023, -11.22, 5.5], [-0.023, -7.48, 5.5], [-0.023, -3.739, 5.5], [-0.023, -14.96, 5.5], [-5.28, -11.224, 7.196], [-5.28, -7.484, 7.196], [-5.28, -3.743, 7.196], [-5.28, -0.003, 7.196], [-5.279, -9.351, 7.261], [-5.279, -5.611, 7.261], [-5.279, -1.871, 7.261], [-5.279, -13.092, 7.261], [-3.839, -11.221, 8.269], [-3.839, -7.48, 8.269], [-3.839, -3.74, 8.269], [-3.839, -14.961, 8.269], [-1.383, -11.221, 8.324], [-1.383, -7.48, 8.324], [-1.383, -3.74, 8.324], [-1.383, -14.961, 8.324], [-2.642, -11.221, 9.772], [-2.642, -7.48, 9.772], [-2.642, -3.74, 9.772], [-2.642, -14.961, 9.772], [-2.646, -9.35, 9.753], [-2.646, -5.61, 9.753], [-2.646, -1.87, 9.753], [-2.646, -13.091, 9.753], [-1.322, -11.221, 11.059], [-1.322, -7.481, 11.059], [-1.322, -3.74, 11.059], [-1.322, 0.0, 11.059], [-3.967, -11.221, 11.059], [-3.967, -7.481, 11.059], [-3.967, -3.74, 11.059], [-3.967, 0.0, 11.059], [0.002, -11.226, 12.353], [-0.002, -7.478, 12.355], [-0.006, -3.746, 12.355], [0.0, 0.002, 12.355], [-5.287, -9.353, 12.417], [-5.294, -5.612, 12.374], [-5.292, -1.872, 12.417], [-5.28, -13.093, 12.375], [-4.081, -11.253, 13.872], [-4.049, -7.449, 13.828], [-4.041, -3.779, 13.812], [-4.065, -14.937, 13.85], [-1.295, -11.262, 13.769], [-1.265, -7.45, 13.816], [-1.263, -3.776, 13.826], [-1.279, -14.93, 13.795], [-2.63, -11.221, 14.952], [-2.656, -7.484, 14.957], [-2.673, -3.741, 14.959], [-2.644, -14.965, 14.956], [-2.651, -9.354, 14.903], [-2.649, -5.614, 15.049], [-2.647, -1.872, 14.911], [-2.653, -13.093, 15.038], [-2.378, -11.145, 16.71], [-2.732, -7.571, 16.743], [-2.922, -3.663, 16.721], [-2.575, -0.078, 16.742], [-4.552, -3.881, 18.507], [-7.171, -3.896, 18.565], [-5.871, -6.382, 18.568], [-4.613, -8.856, 18.577], [-8.522, -6.351, 18.546], [-7.246, -8.851, 18.55], [-5.993, -11.361, 18.51], [-4.675, -13.859, 18.571], [-8.662, -11.375, 18.572], [-7.312, -13.832, 18.547], [-5.93, -1.375, 18.576], [-8.586, -1.37, 18.551], [-4.601, -2.304, 20.786], [-7.255, -2.311, 20.823], [-5.92, -4.77, 20.77], [-4.595, -7.289, 20.825], [-8.57, -4.829, 20.797], [-7.235, -7.298, 20.824], [-5.942, -9.784, 20.785], [-4.621, -12.252, 20.774], [-8.578, -9.79, 20.825], [-7.261, -12.31, 20.799], [-5.949, -14.771, 20.824], [-8.598, -14.78, 20.825], [-4.608, -0.73, 23.039], [-7.253, -0.73, 23.039], [-5.93, -3.224, 23.039], [-4.608, -5.717, 23.039], [-8.575, -3.224, 23.039], [-7.253, -5.717, 23.039], [-5.93, -8.211, 23.039], [-4.608, -10.704, 23.039], [-8.575, -8.211, 23.039], [-7.253, -10.704, 23.039], [-5.93, -13.198, 23.039], [-8.575, -13.198, 23.039], [-4.608, -4.055, 25.286], [-7.253, -4.055, 25.286], [-5.93, -6.549, 25.286], [-4.608, -9.042, 25.286], [-8.575, -6.549, 25.286], [-7.253, -9.042, 25.286], [-5.93, -11.536, 25.286], [-4.608, -14.029, 25.286], [-8.575, -11.536, 25.286], [-7.253, -14.029, 25.286], [-5.93, -1.562, 25.286], [-8.575, -1.562, 25.286]]}, "structure_relaxed_by_DFT": {"cell_angstrom": [[-5.29, 0.0, 0.0], [0.0, -14.961, 0.0], [0.0, 0.0, 30.786]], "elements": ["O", "O", "O", "O", "Re", "Re", "Re", "Re", "O", "O", "O", "O", "O", "O", "O", "O", "O", "O", "O", "O", "Re", "Re", "Re", "Re", "O", "O", "O", "O", "O", "O", "O", "O", "O", "O", "O", "O", "Re", "Re", "Re", "Re", "O", "O", "O", "O", "O", "O", "O", "O", "O", "O", "O", "O", "Re", "Re", "Re", "Re", "O", "O", "O", "O", "O", "O", "O", "O", "Pd", "Pd", "Pd", "Pd", "Pd", "Pd", "Pd", "Pd", "Pd", "Pd", "Pd", "Pd", "Pd", "Pd", "Pd", "Pd", "Pd", "Pd", "Pd", "Pd", "Pd", "Pd", "Pd", "Pd", "Pd", "Pd", "Pd", "Pd", "Pd", "Pd", "Pd", "Pd", "Pd", "Pd", "Pd", "Pd", "Pd", "Pd", "Pd", "Pd", "Pd", "Pd", "Pd", "Pd", "Pd", "Pd", "Pd", "Pd"], "positions_angstrom": [[-0.023, -11.22, 5.5], [-0.023, -7.48, 5.5], [-0.023, -3.739, 5.5], [-0.023, -14.96, 5.5], [-5.28, -11.224, 7.196], [-5.28, -7.484, 7.196], [-5.28, -3.743, 7.196], [-5.28, -0.003, 7.196], [-5.279, -9.351, 7.261], [-5.279, -5.611, 7.261], [-5.279, -1.871, 7.261], [-5.279, -13.092, 7.261], [-3.839, -11.221, 8.269], [-3.839, -7.48, 8.269], [-3.839, -3.74, 8.269], [-3.839, -14.961, 8.269], [-1.383, -11.221, 8.324], [-1.383, -7.48, 8.324], [-1.383, -3.74, 8.324], [-1.383, -14.961, 8.324], [-2.642, -11.221, 9.772], [-2.642, -7.48, 9.772], [-2.642, -3.74, 9.772], [-2.642, -14.961, 9.772], [-2.646, -9.35, 9.753], [-2.646, -5.61, 9.753], [-2.646, -1.87, 9.753], [-2.646, -13.091, 9.753], [-1.322, -11.221, 11.059], [-1.322, -7.481, 11.059], [-1.322, -3.74, 11.059], [-1.322, 0.0, 11.059], [-3.967, -11.221, 11.059], [-3.967, -7.481, 11.059], [-3.967, -3.74, 11.059], [-3.967, 0.0, 11.059], [0.009, -11.223, 12.354], [-0.002, -7.47, 12.353], [-0.01, -3.742, 12.355], [0.006, 0.011, 12.353], [-5.286, -9.348, 12.418], [-5.296, -5.606, 12.35], [-5.293, -1.867, 12.418], [-5.283, -13.087, 12.348], [-4.006, -11.266, 13.791], [-4.024, -7.406, 13.796], [-4.032, -3.792, 13.796], [-4.006, -14.908, 13.789], [-1.273, -11.274, 13.781], [-1.272, -7.427, 13.801], [-1.299, -3.784, 13.78], [-1.258, -14.888, 13.804], [-2.61, -11.223, 14.946], [-2.659, -7.483, 14.938], [-2.684, -3.742, 14.947], [-2.628, -14.964, 14.94], [-2.666, -9.348, 14.869], [-2.635, -5.6, 15.117], [-2.627, -1.868, 14.875], [-2.656, -13.081, 15.118], [-2.197, -11.053, 16.687], [-2.764, -7.595, 16.723], [-3.082, -3.576, 16.692], [-2.498, -0.112, 16.725], [-4.574, -3.952, 18.362], [-7.177, -3.957, 18.388], [-5.863, -6.437, 18.426], [-4.61, -8.934, 18.444], [-8.516, -6.374, 18.426], [-7.238, -8.896, 18.384], [-5.968, -11.431, 18.364], [-4.679, -13.916, 18.426], [-8.654, -11.437, 18.394], [-7.315, -13.853, 18.426], [-5.933, -1.454, 18.443], [-8.594, -1.414, 18.383], [-4.597, -2.373, 20.623], [-7.256, -2.381, 20.657], [-5.924, -4.83, 20.594], [-4.593, -7.359, 20.662], [-8.573, -4.889, 20.641], [-7.234, -7.37, 20.66], [-5.945, -9.853, 20.624], [-4.617, -12.312, 20.596], [-8.575, -9.861, 20.659], [-7.258, -12.37, 20.642], [-5.949, -14.841, 20.661], [-8.597, -14.851, 20.66], [-4.61, -0.816, 22.86], [-7.254, -0.816, 22.86], [-5.932, -3.309, 22.86], [-4.61, -5.803, 22.86], [-8.577, -3.309, 22.86], [-7.254, -5.803, 22.86], [-5.932, -8.296, 22.86], [-4.61, -10.79, 22.86], [-8.577, -8.296, 22.86], [-7.254, -10.79, 22.86], [-5.932, -13.284, 22.86], [-8.577, -13.284, 22.86], [-4.61, -4.14, 25.107], [-7.254, -4.14, 25.107], [-5.932, -6.634, 25.107], [-4.61, -9.128, 25.107], [-8.577, -6.634, 25.107], [-7.254, -9.128, 25.107], [-5.932, -11.621, 25.107], [-4.61, -14.115, 25.107], [-8.577, -11.621, 25.107], [-7.254, -14.115, 25.107], [-5.932, -1.647, 25.107], [-8.577, -1.647, 25.107]]}, "notes_on_the_results": {"warnings": ["The film wasn't laid on the reconstruction whose surface energy is given, but on a costlier one. On the lower one its height, its structure and any barrier could differ a good deal."], "why_null": "Values of work_of_adhesion_J_per_m2, work_to_part_J_per_m2, work_to_part_before_sides_relax_J_per_m2, work_to_part_by_PET_MAD_J_per_m2, given_back_as_sides_relax_J_per_m2 and contact_angle_degrees that aren't known to be sound are left out."}, "run_times": ["search of a film's placings with PET-MAD (112 atoms): 67 s on 16 vCPUs (Intel Xeon).", "r²SCAN+rVV10 relaxation of a slab, 5 runs (48 to 112 atoms): 28 to 600 s each on 16 vCPUs (AMD EPYC, Intel Xeon)."]}